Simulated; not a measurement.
{"step": "SiCl2CH3* → SiClCH3* + Cl*", "face": "tetragonal WSi₂(112)", "about": "Part of a network of reactions for the thermal atomic layer deposition of WSi2 on itself. The slab was cut from the crystal at rev-vdW-DF2's lattice (a = 3.226, c = 7.858 Å), and is 8.4 Å thick, with its lowest 57% of atoms held and Si outermost. In rev-vdW-DF2 it had the lowest surface energy of 19 endings of 9 low-index faces that aren't polar, each in its smallest cell, at chemical potentials midway between those of the film's equilibria with its two neighbouring solids. In rev-vdW-DF2's tests of this slab with Cl, CO and an adatom, a finer k-mesh than the energies' moved an energy of adsorption by up to 0.005 eV (0.3%), a wider cell (where the site was the same) by 0.04 eV (2.4%), and more held layers by 0.09 eV (5.5%), where the percentages are of those energies' mean size. Its outer atoms shift off their symmetric places, in patterns that lie within 0.02 eV a cell of one another. The film is taken to be this form of the crystal, though it may grow in another, or be amorphous.", "method": "Plane-wave PAW DFT in our DFT code. rev-vdW-DF2 made the structures and vibrations, from starts that learned potentials proposed, and r²SCAN+rVV10, optB88-vdW and RPBE are single points on those structures. optB88-vdW is close kin to rev-vdW-DF2, so their agreement shows little, and RPBE has no dispersion, so it binds large fragments too weakly. A star marks what is adsorbed. Each fragment is alone in its cell on a clean face, where a film that grows is crowded and rough. Energies are electronic, with no zero-point energy unless they say so. The slab is W24Si60, with its lowest 48 atoms held, in a cell of 1.24 nm² by 25 Å, with a dipole correction. Its k-mesh is 2×2 shifted for structures and 3×3 for energies, which are extrapolated from a Gaussian smearing of 0.2 eV. Each energy had a search for lower electronic states. rev-vdW-DF2's also tested for a magnet, and the other methods have spin only where it found one. Wavenumbers are with the slab held still, so by the reduced mass the stretch of a bond to one of its atoms is too low, by up to about half where that atom is much the lighter. Reactants and products are each at their lowest found, and apart, from runs that aren't among those timed here. Atoms count as bonded within 1.22 times the sum of their covalent radii plus 0.1 Å, and hollows of different stacking aren't told apart.", "search": "The learned potential PET-MAD began 18 scans and 40 guesses with the bonds half made, and refined the lowest, which it also tried at 24 other places. Another learned potential climbed from 32 copies of the lowest tops. A second search began from a low pose of SiCl2CH3* that DFT had relaxed, and DFT also tried pulling that apart. DFT tried 3 of the lowest paths, and a lower one may exist. Moves between sites and conformers are taken to be faster than the step. One calculator jumped between all these structures, which is the likely cause of any warning on its trajectory's energy.", "known_errors": ["Against 15 barriers of small molecules on Ru, Rh, Ir and NiAl, derived from measurements (three are those of functionals that match molecular beams, one of them RPBE), the mean absolute error was 0.41 eV (46% of the mean size) in rev-vdW-DF2, 0.50 (55%) in r²SCAN+rVV10, 0.35 (39%) in optB88-vdW and 0.16 (18%) in RPBE. On average rev-vdW-DF2 put the 7 from the gas 0.56 eV (77%) too low, the 5 splittings on the surface 0.29 eV (31%) too low and the 3 recombinations 0.28 eV (22%) too high. In rev-vdW-DF2, 29 differences between them of over 0.2 eV (0.87 on average) were 58% off, and 86% had the right sign. So rev-vdW-DF2 missed our pass mark (0.2 eV and 25%, with differences under 50% off and 85% right in sign). RPBE met it. Trends between faces are barely tested. No measured case had a halogen, a precursor or a large ligand, or was on Mo or a silicide.", "A random 162 steps were searched again on PET-MAD alone, about three times as hard and from another seed. In rev-vdW-DF2 its top was over 0.1 eV lower (about 14% of a typical barrier) in 24, and that much higher in 11. Only 10 of the lower ones were converged saddles that lead to the products, and those were at most 0.5 eV lower.", "As a test of the program alone, VASP made r²SCAN+rVV10 single points on the same structures for 1099 steps of smaller fragments without spin. Its barriers differed from our DFT code's by a mean 0.004 eV (0.6% of their mean size), and by at most 0.03."], "outcome": "On the lowest proposed path DFT found no saddle, and its start relaxed straight to the products. The top is no stationary point: DFT relaxed it with its reacting coordinates held where PET-MAD's path was highest, and with springs on any other bond within the adsorbate that was about to part.", "top_above_the_reactants_eV": {"r²SCAN+rVV10": 0.21, "optB88-vdW": 0.34, "RPBE": 0.58}, "reaction_energy_eV": {"rev-vdW-DF2": -0.36, "r²SCAN+rVV10": -0.44, "optB88-vdW": -0.28, "RPBE": -0.17, "range": "0.27 eV, 86% of their mean size (0.16 eV without RPBE)", "signs": "agree"}, "rates": {"about": "By transition-state theory, at kT/h over the highest in free energy of the top and the two sides, with no tunnelling, diffusion or count of equivalent paths. Where two fragments meet, a constant is per site, and is to be multiplied by both coverages. The adsorbate's atoms vibrate harmonically on a rigid slab, with imaginary modes and those under 50 cm⁻¹ raised to that, which understates the entropy of what is loosely bound.", "°C": [200, 300, 400], "forward": {"rev-vdW-DF2_zero_point_change_to_the_top_eV": -0.02, "rev-vdW-DF2_prefactor_over_the_top_at_300_°C_per_s": "7.6e+11", "log10_rate_constant_per_s": {"rev-vdW-DF2": [9.9, 10.3, 10.5], "r²SCAN+rVV10": [9.8, 10.2, 10.4], "optB88-vdW": [8.5, 9.1, 9.5], "RPBE": [5.8, 6.9, 7.7], "range": [4.1, 3.4, 2.8], "range_without_RPBE": [1.4, 1.2, 1.0]}}, "backward": {"rev-vdW-DF2_zero_point_change_to_the_top_eV": -0.01, "rev-vdW-DF2_prefactor_over_the_top_at_300_°C_per_s": "1.3e+12", "log10_rate_constant_per_s": {"rev-vdW-DF2": [6.1, 7.2, 7.9], "r²SCAN+rVV10": [5.2, 6.4, 7.3], "optB88-vdW": [5.6, 6.7, 7.5], "RPBE": [4.2, 5.6, 6.5], "range": [1.9, 1.6, 1.4], "range_without_RPBE": [0.9, 0.8, 0.6]}}}, "in_rev-vdW-DF2": {"apart": {"SiCl2CH3*": "Si to 1 Si", "SiClCH3*": "Si to 1 Si and 1 W", "Cl*": "Cl to 1 Si"}, "along_the_path": {"top": {"eV_against_the_top_on_the_structures_mesh": 0.0, "parting_Si5–Cl7_Å": 2.45, "bonded": "Si to 2 Si and 1 W; Cl to 1 Si"}, "after": {"eV_against_the_top_on_the_structures_mesh": -0.19, "parting_Si5–Cl7_Å": 3.36, "bonded": "Si to 2 Si and 1 W; Cl to 1 Si (×2)"}}, "at_the_top": {"bonds_to_the_slab_Å": {"Si5–W(s)": [2.47], "Si5–Si(s)": [2.8, 2.81], "Cl7–Si(s)": [2.27]}, "own_bonds_Å": {"C1–H2": 1.1, "C1–H3": 1.1, "C1–H4": 1.1, "C1–Si5": 1.88, "Si5–Cl6": 2.17, "Si5–Cl7": 2.45}, "bader_charge_e": -0.51, "bader_charges_e": {"C1": -0.72, "H2": 0.03, "H3": 0.04, "H4": 0.03, "Si5": 1.52, "Cl6": -0.7, "Cl7": -0.69}, "work_function_eV": {"clean": 4.63, "with_it": 4.45}, "d_band_centre_of_the_bonded_atoms_when_clean_eV": -0.31, "largest_move_of_a_slab_atom_Å": 0.38, "wavenumbers_cm-1": "39 54 67 105 142 155 182 196 240 257 296 403 683 770 780 1228 1379 1388 2935 3016 3031", "structure_Å": "C1 0.00 0.00 2.40; H2 -1.00 -0.27 2.03; H3 0.12 -0.37 3.43; H4 0.09 1.10 2.40; Si5 1.33 -0.77 1.32; Cl6 3.07 -0.28 2.52; Cl7 0.78 -2.99 2.21; W(s) 1.72 -1.15 -1.09; Si(s) 0.90 1.28 -0.54; Si(s) 0.44 -3.07 -0.04"}}, "notes": ["Another path has a saddle in rev-vdW-DF2, at +0.61 eV from this top."], "run_times": ["a search for a fragment's poses with the learned potential PET-MAD (91 atoms): 558 s on 16 vCPUs (AMD EPYC).", "a search for a step's saddles with the learned potential PET-MAD, 2 runs (91 atoms): 1,060 to 1,496 s each on 16 vCPUs (AMD EPYC, Intel Xeon).", "rev-vdW-DF2 search for a saddle and its ends in our DFT code, with the learned potential PET-MAD choosing the steps, 4 runs (91 atoms): 548 to 2,304 s each on 16 vCPUs (AMD EPYC, Intel Xeon).", "rev-vdW-DF2 relaxation of a slab in our DFT code (84 atoms): 26 s on 16 vCPUs (AMD EPYC).", "rev-vdW-DF2 single point on a slab in our DFT code, with a search for lower electronic states, 3 runs (84 to 91 atoms): 16 to 325 s each on 16 vCPUs (AMD EPYC).", "r²SCAN+rVV10 single point on a slab in our DFT code, with a search for lower electronic states, 2 runs (84 to 91 atoms): 82 to 156 s each on 16 vCPUs (AMD EPYC).", "optB88-vdW single point on a slab in our DFT code, with a search for lower electronic states, 2 runs (84 to 91 atoms): 29 to 59 s each on 16 vCPUs (AMD EPYC).", "RPBE single point on a slab in our DFT code, with a search for lower electronic states, 2 runs (84 to 91 atoms): 19 to 42 s each on 16 vCPUs (AMD EPYC).", "searches for saddles and their ends with a learned potential, and not DFT (91 atoms): 23 s on one shared H100.", "rev-vdW-DF2 force constants of an adsorbate by finite differences in our DFT code, 2 runs (91 atoms): 331 to 607 s each on 16 vCPUs (AMD EPYC)."]}